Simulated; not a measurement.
{"formula": "CsIrPoO6", "space_group": "Imma", "property": "relaxed structure and formation energy", "method": {"name": "r²SCAN", "program": "Our DFT code, and our DFT code for spin–orbit coupling, in r²SCAN's locally collinear form", "known_error": "On oxides and halides in our tests, it missed measured formation enthalpies by 0.07 eV per atom and volumes by 1% on average."}, "notes": ["A learned potential took the relaxation's first steps, and DFT finished it. No distortion of lower symmetry was looked for, except any that an order of spins or orbitals brings, so the crystal may be unstable against one.", "The values with spin–orbit coupling rest on a further run, with no atom moved and the spins started along c. All the others leave it out. In our tests on six compounds, our DFT code and VASP differed by 0.01 eV per atom on average in the coupling's effect on the formation energy.", "The hull is built from a list of measured and predicted phases of these elements, in the same method. Most of those were relaxed by a learned potential and then loosely by DFT, which in a few left the potential's cell as it was.", "In our tests the cohesive energies of 22 transition metals missed by 0.4 eV per atom on average, and a compound carries its elements' errors in proportion.", "Without spin–orbit coupling, which lowers free atoms of Tl, Pb, Bi and Po, the cohesive energy is too high.", "The density takes Po's mass number as 209.", "The states at the Fermi level are averaged over about 0.1 eV.", "A label such as O1 counts that element's sites, in the structure's order.", "The formation energy is relative to bcc Cs, fcc Ir, simple cubic Po and O₂ molecules.", "Our list of phases has no other structure of this formula, so none was compared.", "Nearly all the compounds of Po from which the hull is built are copies of like elements' compounds, so a missing competing phase is likelier than usual.", "Polonium has no stable isotope, so this crystal is radioactive.", "Without a U, r²SCAN can turn an insulating oxide or halide with moments into a metal.", "The magnetic orders were compared without spin–orbit coupling, which is strong on Ir, and can change which is lowest.", "r²SCAN can give a metal moments that are too large, or that the real one lacks, and can choose the wrong order."], "caution": "Some of these results are doubtful; see the notes after them.", "structure": {"cell": {"a": 7.313, "b": 7.616, "c": 10.406}, "sites": [["Cs", "4e", 0, 0.25, 0.6092], ["Ir", "4c", 0.25, 0.25, 0.25], ["Po", "4a", 0, 0, 0], ["O", "4e", 0, 0.25, 0.2983], ["O", "4e", 0, 0.25, 0.9162], ["O", "16j", 0.217, 0.0666, 0.1238]], "relaxed_in": "r²SCAN", "before_relaxation": {"source": "a guess, made by putting other elements into another crystal's structure, with its cell estimated from like compounds, by learned potentials and a fit to DFT's volumes", "space_group": "Imma", "cell": {"a": 7.264, "b": 7.597, "c": 10.422}, "sites": [["Cs", "4e", 0, 0.25, 0.6116], ["Ir", "4c", 0.25, 0.25, 0.25], ["Po", "4a", 0, 0, 0], ["O", "4e", 0, 0.25, 0.2825], ["O", "4e", 0, 0.25, 0.9137], ["O", "16j", 0.2193, 0.0658, 0.1223]]}}, "values": {"formation_energy_eV_per_atom": -1.004, "energy_above_hull_meV_per_atom": 40, "cohesive_energy_eV_per_atom": 4.01, "band_gap_eV": 0.0, "states_at_fermi_level_per_eV_per_atom": 0.22, "unenhanced_sommerfeld_coefficient_mJ_per_K2_per_mol_of_atoms": 0.51, "density_g_per_cm3": 7.22, "volume_Å3_per_atom": 16.1, "magnetic_order": "antiferromagnetic", "kind_of_order_is_decided_in_this_method": true, "net_moment_μB_per_formula_unit": 0.0, "formation_energy_with_spin_orbit_eV_per_atom": -0.939, "band_gap_with_spin_orbit_eV": 0.0, "states_at_fermi_level_with_spin_orbit_per_eV_per_atom": 0.22, "dimensions_of_bonding": 3, "is_polar": false, "nearest_neighbours_Å": {"Ir–O": 1.9, "Po–O": 2.09, "Cs–O": 3.18}, "neighbours": {"Cs": "12 O at 3.18 to 3.67 Å [6 more O at 3.93 to 4.01 Å]", "Ir": "6 O (2 at 1.90 and 4 at 1.93 Å) [IrO₆ octahedron, angles 87 to 93°]", "Po": "6 O (2 at 2.09 and 4 at 2.11 Å) [PoO₆ octahedron, angles 82 to 98°]", "O1": "2 Ir at 1.90 Å (149° apart) and 1 Cs at 3.24 Å", "O2": "2 Po at 2.09 Å (131° apart) and 3 Cs (1 at 3.19 and 2 at 3.67 Å)", "O3": "1 Ir at 1.93 Å, 1 Po at 2.11 Å (Ir–O–Po 133°) and 2 Cs at 3.18 and 3.48 Å"}, "shortest_distances_of_other_pairs_Å": {"Ir–Ir": 3.66, "Ir–Po": 3.71, "Po–Po": 3.81}, "lowest_mixture_of_other_formulas": [{"formula": "CsIr2O6", "space_group": "Fd-3m", "share_of_atoms": 0.417, "formation_energy_eV_per_atom": -1.035, "structure_is_from": "Alexandria"}, {"formula": "PoO2", "space_group": "Pbca", "share_of_atoms": 0.333, "formation_energy_eV_per_atom": -1.09, "structure_is_by_analogy": true}, {"formula": "Cs3IrO5", "space_group": "Cmcm", "share_of_atoms": 0.167, "formation_energy_eV_per_atom": -1.322, "structure_is_from": "our own calculations"}, {"formula": "Cs(O2)4", "space_group": "Immm", "share_of_atoms": 0.083, "formation_energy_eV_per_atom": -0.352, "structure_is_by_analogy": true}], "energy_above_that_mixture_meV_per_atom": 40}, "notes_on_the_results": {"notes": ["Through its 6 O, Ir shares corners with 2 Ir (Ir–O–Ir 149°) and 4 Po. Through its 6 O, Po shares corners with 4 Ir and 2 Po (Po–O–Po 131°). That count leaves out Cs.", "The PoO₂ in the mixture lies 73 meV per atom below a measured form, which is in space group Fm-3m (COD 1534201).", "The relaxed crystal is itself among the listed phases, one built by analogy with a form of CsIrTeO₆.", "It has no gap, as the valence and conduction bands overlap, by at least 0.39 eV.", "With spin–orbit coupling it has no gap, as the valence and conduction bands overlap by at least 0.26 eV. Without it there is none, as they overlap by at least 0.39 eV. The two overlaps come from different k-points, so a change in them needn't all be the coupling's.", "By the formula's charges, its Ir has four 5d electrons, and in an octahedron spin–orbit coupling usually leaves such an ion with no moment (J = 0). So the real crystal may well have no moments on Ir, and no order of them. In our tests K₂OsBr₆ and Ba₂YIrO₆ kept their moments even with the coupling, though both are really non-magnetic (Warzanowski et al., doi:10.1103/PhysRevB.108.125120, 2023; and Hammerath et al., arXiv:1707.06027, 2017).", "With the coupling, single spins ended up to 36° from their starting order and axis, so its changes include that.", "With spin–orbit coupling, Ir's spin density can point many ways within each atom, and r²SCAN has no unique form for that. The run with it takes the locally collinear form, which follows the spin's direction at each point. The gap and Ir's spin can depend strongly on that choice, and on the code. The projected form, which is our DFT code's default and takes only the spin along one axis, tends to give narrower gaps, and the multicollinear form wider ones. None is known to be the most accurate. We haven't tested this form's energies or densities of states against another code."]}, "run_times": {"relaxation_and_ground_state": ["The learned potential PET-MAD, first guess at the structure, which DFT may not use (18 atoms): 15 s on 4 vCPUs (AMD EPYC).", "Our DFT code, r²SCAN single point, 2 runs (18 atoms): 25 s (5×5×5 k-mesh, light settings) and 55 s (45 k-points, spin-polarised) on 4 vCPUs (Intel Xeon).", "Our DFT code, r²SCAN single point, 12 runs (spin-polarised): from 15 s (36 atoms, 64 k-points, light settings) to 6.9 min (36 atoms, 192 k-points) on 16 vCPUs, summing to 19 min.", "Our DFT code, r²SCAN relaxation, 3 runs (spin-polarised): from 4.9 min (36 atoms, 72 k-points, 5 steps) to 13 min (36 atoms, 72 k-points, 7 steps) on 16 vCPUs (Intel Xeon), summing to 23 min.", "Our DFT code, r²SCAN single point with band energies, 3 runs (36 atoms, 192 k-points, spin-polarised): from 52 s (bands at 10 k-points) to 4.3 min (bands at 107 k-points) on 16 vCPUs, summing to 8.6 min.", "Our DFT code, r²SCAN single point with band energies (36 atoms, 32 k-points, bands at 15 k-points, with the density of states on a finer mesh, spin-polarised): 62 s on 16 vCPUs (Intel Xeon).", "Our DFT code, r²SCAN+SOC single point with band energies (36 atoms, 32 k-points, bands at 15 k-points, with a search for the band edges over many further k-points, with the density of states on a finer mesh): 6.4 min on 16 vCPUs (Intel Xeon).", "Together these used 16 vCPU-hours."]}}